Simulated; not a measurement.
{"title": "SnCl₂(g) + H* → SnHCl₂*, at a surface Ge atom on H-covered Ge(001)-2×1", "sort": "insertion in a surface bond", "process": "epitaxy on Ge from the vapour, or its doping, pretreatment or contamination", "equation": "SnCl₂(g) + H* → SnHCl₂*", "surface": "H-covered Ge(001)-2×1: rows of dimers, eight to a cell. Each dangling bond bears H. The site is a surface Ge atom. In the equation, * marks a group on the surface.", "molecules": ["tin dichloride"], "series": [{"series": "insertion in a surface bond, as the reaction changes (crystal: Ge; face: (001)-2×1; cover of the other sites: H; at a surface Ge atom)", "what_changes": "the reaction", "here": "SnCl₂(g) + H* → SnHCl₂*"}, {"series": "insertion in a surface bond, as the crystal changes (reaction: SnCl₂(g) + H* → SnHCl₂*; face: (001)-2×1; cover of the other sites: H)", "what_changes": "the crystal", "here": "Ge, at a surface Ge atom"}, {"series": "insertion in a surface bond, as the face changes (reaction: SnCl₂(g) + H* → SnHCl₂*; crystal: Ge; cover of the other sites: H; at a surface Ge atom)", "what_changes": "the face", "here": "(001)-2×1"}, {"series": "insertion in a surface bond, as the site's atoms change (reaction: SnCl₂(g) + H* → SnHCl₂*; crystal: Ge; face: (001)-2×1; cover of the other sites: H)", "what_changes": "the site's atoms", "here": "at a surface Ge atom"}], "method": {"slab": "The slab has 7 atomic layers, and was built at the bulk's r²SCAN+rVV10 lattice constants. Its lowest two layers are held, as is the underside's ending of H. The top's reconstruction and cover were chosen, and weren't tested against others. For this record DFT relaxed all but the 64 held atoms of the slab's 160 (Ge₁₁₂H₄₈), in a periodic cell of 16.00 by 16.00 Å at 90° (2.56 nm²) that is 27.5 Å high.", "dft": "Plane-wave PAW DFT in our DFT code, with a cutoff of 510 eV (around which the plane waves fade out), the single k-point (0.25, 0.25), Gaussian smearing of 0.02 eV and a dipole correction. Each gas is one molecule in a box, at the same cutoff. Structures were converged on r²SCAN+rVV10's own forces, to 0.03 eV/Å unless a doubt says otherwise, by our optimiser, in which a learned potential only chooses the next point. Each energy is then a single point with a search for lower electronic states, magnetic ones included. The values in HSE06-D3(BJ), rev-vdW-DF2 and RPBE are such single points on r²SCAN+rVV10's structures, and not those methods' own minima or saddles. RPBE has no dispersion term, so can put a state that dispersion binds, as it does a large adsorbed molecule, far too high.", "search": "Paths were searched with the potential PET-MAD (PET-MAD-S 1.6, learned from r²SCAN without spin), with D3(BJ) added. From 1 choice of reacting atoms it relaxed 112 poses with the bonds half made, tried to climb from 16 of them to saddles, and drove the bonds from 10 other starts, and found 16 paths, repeats included. 4 of the lowest paths were then tried in DFT. The record gives one that runs downhill from the gas if there is one, and otherwise the lowest, preferring those without side reactions. Each saddle has a negative curvature in DFT, and was followed down on both sides. A lower path, or another reaction altogether, may exist. Any barrier between the gas and the path's start wasn't searched for in DFT. For the product, DFT also began from a like step's form, with this step's elements put in and relaxed on a learned potential.", "clusters": "A value “on a cluster” is the slab's in HSE06-D3(BJ), plus the named method's less HSE06-D3(BJ)'s on H10Cl2Ge4Sn, which is cut from each structure around the reacting atoms, with H on its 8 cut bonds. A gas is its own cluster. Those runs are our DFT code's, all-electron and scalar-relativistic, with the functionals in x2c-TZVPPall with added diffuse functions, and with no counterpoise correction. CCSD(T) is on restricted Hartree–Fock orbitals, with a frozen core and frozen natural orbitals, in x2c-TZVPPall, and MP2 adds the step to x2c-QZVPPall with diffuse functions, without extrapolating. Whatever the cluster leaves out, such as most of a molecule's binding by dispersion, stays the hybrid's. As a test of the cut, the change from r²SCAN+rVV10 to HSE06-D3(BJ) in the barrier differs by 0.00 eV between cluster and slab, or 0% of that value.", "zero_point_terms": "They are harmonic, from the vibrations of 9 atoms at and around the reacting bonds, with all the others held. Each is for r²SCAN+rVV10's own states, and needn't suit a method whose value is between others.", "warnings": "The optimiser's points go through the program's interface for dynamics, which can warn of a trajectory's energy whenever the search jumps to an unrelated structure. A real change of electronic state at a given structure shows against its single point, and is then listed as a doubt."}, "known_errors": ["This sort of step hasn't been checked against measurements. Where 17 of our saddles' energies from the gas were set against experiments, mostly for small molecules on silicon and metals, r²SCAN+rVV10 was off by 0.38 eV on average (70% of their mean size), and too low in 16. On the same structures the error was 0.30 eV (55%) in rev-vdW-DF2, 0.28 eV (51%) in RPBE.", "In 94 random steps of this kind, a second search with two to four times the tries found a path more than 0.1 eV lower, or one with no barrier, in 6, where barriers averaged 1.0 eV. Six slower ones hadn't ended, and neither search can find a mechanism that wasn't among its routes.", "On our structures, mostly of non-metals, VASP's single points repeated 133 of r²SCAN+rVV10's barriers to 0.008 eV on average (1% of their mean size), and 159 reaction energies to 0.012 eV (1%). A finer k-mesh moved such values by under 0.01 eV on average (under 1%), and by 0.17 eV at most.", "Energies are electronic ones, extrapolated to no smearing, with no zero-point, thermal or entropy terms and no spin–orbit coupling. They hold for this slab and coverage, and the slab's size wasn't varied for this case."], "reacting_bonds": {"site_and_mechanism": "the Sn atom enters the Ge–H bond", "bonds_to_form": ["Sn161–Ge11", "Sn161–H159"], "bonds_to_break": ["Ge11–H159"]}, "outcome": "One saddle was found on the path.", "values": [{"quantity": "barrier", "definition": "The energy of the saddle less that of the path's start.", "eV": {"r²SCAN+rVV10": 1.45, "CCSD(T) on a cluster": 1.58, "HSE06-D3(BJ)": 1.48, "rev-vdW-DF2": 1.38, "RPBE": 1.21, "ωB97M-V on a cluster": 1.6}, "agreement": "The slab's 3 methods with dispersion span 0.10 eV, or 7% of r²SCAN+rVV10's value.", "zero_point_term_to_add_eV": {"r²SCAN+rVV10": -0.04}}, {"quantity": "saddle's energy from the gas", "definition": "The energy of the saddle less that of the reactants apart. It's negative where the saddle lies below the gas's level.", "eV": {"r²SCAN+rVV10": 0.68, "CCSD(T) on a cluster": 0.78, "HSE06-D3(BJ)": 0.55, "rev-vdW-DF2": 0.72, "RPBE": 1.47, "ωB97M-V on a cluster": 0.79}, "agreement": "The slab's 3 methods with dispersion agree on the sign, and span 0.17 eV, or 25% of r²SCAN+rVV10's value. RPBE, without dispersion, has the same sign as r²SCAN+rVV10.", "zero_point_term_to_add_eV": {"r²SCAN+rVV10": -0.04}}, {"quantity": "reverse barrier", "definition": "The energy of the saddle less that of the path's end.", "eV": {"r²SCAN+rVV10": 1.37, "CCSD(T) on a cluster": 1.49, "HSE06-D3(BJ)": 1.41, "rev-vdW-DF2": 1.15, "RPBE": 1.37, "ωB97M-V on a cluster": 1.53}, "agreement": "The slab's 3 methods with dispersion span 0.26 eV, or 19% of r²SCAN+rVV10's value.", "zero_point_term_to_add_eV": {"r²SCAN+rVV10": -0.05}}, {"quantity": "largest rise", "definition": "Each method's own largest rise from one state to a later one, between the reactants and the products, among the states that it calculated. In r²SCAN+rVV10 it's from the path's start to the saddle.", "eV": {"r²SCAN+rVV10": 1.45, "CCSD(T) on a cluster": 1.58, "HSE06-D3(BJ)": 1.48, "rev-vdW-DF2": 1.38, "RPBE": 1.47, "ωB97M-V on a cluster": 1.6}, "agreement": "The slab's 3 methods with dispersion span 0.10 eV, or 7% of r²SCAN+rVV10's value.", "zero_point_term_to_add_eV": {"r²SCAN+rVV10": -0.04}}, {"quantity": "adsorption energy", "definition": "The energy of the path's start less that of the reactants apart. It's negative where the gas binds, before it reacts. Only places near the reacting sites were searched.", "eV": {"r²SCAN+rVV10": -0.77, "CCSD(T) on a cluster": -0.8, "HSE06-D3(BJ)": -0.93, "rev-vdW-DF2": -0.65, "RPBE": 0.26, "ωB97M-V on a cluster": -0.81}, "agreement": "The slab's 3 methods with dispersion agree on the sign, and span 0.28 eV, or 36% of r²SCAN+rVV10's value. RPBE, without dispersion, has the opposite sign to r²SCAN+rVV10.", "zero_point_term_to_add_eV": {"r²SCAN+rVV10": 0.01}}, {"quantity": "reaction energy", "definition": "The energy of the path's end less that of the reactants apart. It's negative where the step releases energy. The product is the minimum in which this path ends, and may not be the lowest.", "eV": {"r²SCAN+rVV10": -0.7, "CCSD(T) on a cluster": -0.71, "HSE06-D3(BJ)": -0.87, "rev-vdW-DF2": -0.43, "RPBE": 0.1, "ωB97M-V on a cluster": -0.74}, "agreement": "The slab's 3 methods with dispersion agree on the sign, and span 0.44 eV, or 63% of r²SCAN+rVV10's value. RPBE, without dispersion, has the opposite sign to r²SCAN+rVV10.", "zero_point_term_to_add_eV": {"r²SCAN+rVV10": 0.01}}, {"quantity": "reaction energy to the lowest product found", "definition": "The same equation's energy, to the lowest product found, which DFT relaxed from a form that this or a like step had reached. This case's series take this value. In it Ge11 is bonded to Ge23, Ge27, Ge12 and Sn161; H159 is bonded to Sn161; Sn161 is bonded to H159, Cl162, Cl163 and Ge11. It's the lower of the two in r²SCAN+rVV10, but in RPBE the product of the plain reaction energy lies lower.", "eV": {"r²SCAN+rVV10": -0.82, "HSE06-D3(BJ)": -1.02, "rev-vdW-DF2": -0.54, "RPBE": 0.22}, "agreement": "The slab's 3 methods with dispersion agree on the sign, and span 0.48 eV, or 59% of r²SCAN+rVV10's value. RPBE, without dispersion, has the opposite sign to r²SCAN+rVV10."}], "rate_constants": {"about": "log₁₀ of rates in s⁻¹ over one saddle at one site, by harmonic transition-state theory. Each takes its method's energies, and r²SCAN+rVV10's quantum vibrations of the atoms that the zero-point terms cover, with those under 50 cm⁻¹ raised to that. The spread is that of the methods with dispersion. It isn't the whole error, since tunnelling, other paths, anharmonic motion and the other atoms' entropy are left out. None is given where a barrier is too low for the theory, or from a molecule that the method binds by under 3kT. They haven't been checked against measurements, and aren't rates of growth or etching.", "tables": [{"of": "From the gas over the saddle. It's for a free site and an ideal gas at 1 Torr, and holds while adsorbed molecules mostly desorb again. None is given where they would mostly fill the site.", "rates": [{"celsius": 300, "log10_per_second": {"r²SCAN+rVV10": -4.9, "CCSD(T) on a cluster": -5.8, "HSE06-D3(BJ)": -3.8, "rev-vdW-DF2": -5.3, "RPBE": -11.9, "ωB97M-V on a cluster": -5.9}, "spread_in_decades": 2.1}, {"celsius": 400, "log10_per_second": {"r²SCAN+rVV10": -3.9, "CCSD(T) on a cluster": -4.7, "HSE06-D3(BJ)": -3.0, "rev-vdW-DF2": -4.3, "RPBE": -9.9, "ωB97M-V on a cluster": -4.8}, "spread_in_decades": 1.8}, {"celsius": 500, "log10_per_second": {"r²SCAN+rVV10": -3.2, "CCSD(T) on a cluster": -3.9, "HSE06-D3(BJ)": -2.3, "rev-vdW-DF2": -3.5, "RPBE": -8.4, "ωB97M-V on a cluster": -3.9}, "spread_in_decades": 1.6}]}, {"of": "From the path's start over the saddle. The molecule can desorb instead, so this doesn't rank gases by how readily they react.", "rates": [{"celsius": 300, "log10_per_second": {"r²SCAN+rVV10": 0.5, "CCSD(T) on a cluster": -0.8, "HSE06-D3(BJ)": 0.2, "rev-vdW-DF2": 1.1, "RPBE": null, "ωB97M-V on a cluster": -0.9}, "spread_in_decades": 2.0}, {"celsius": 400, "log10_per_second": {"r²SCAN+rVV10": 2.3, "CCSD(T) on a cluster": 1.3, "HSE06-D3(BJ)": 2.1, "rev-vdW-DF2": 2.8, "RPBE": null, "ωB97M-V on a cluster": 1.2}, "spread_in_decades": 1.6}, {"celsius": 500, "log10_per_second": {"r²SCAN+rVV10": 3.7, "CCSD(T) on a cluster": 2.8, "HSE06-D3(BJ)": 3.5, "rev-vdW-DF2": 4.2, "RPBE": null, "ωB97M-V on a cluster": 2.7}, "spread_in_decades": 1.5}]}, {"of": "Backwards from the path's end over the saddle.", "rates": [{"celsius": 300, "log10_per_second": {"r²SCAN+rVV10": 1.1, "CCSD(T) on a cluster": 0.1, "HSE06-D3(BJ)": 0.8, "rev-vdW-DF2": 3.1, "RPBE": 1.2, "ωB97M-V on a cluster": -0.3}, "spread_in_decades": 3.4}, {"celsius": 400, "log10_per_second": {"r²SCAN+rVV10": 2.9, "CCSD(T) on a cluster": 2.0, "HSE06-D3(BJ)": 2.6, "rev-vdW-DF2": 4.5, "RPBE": 2.9, "ωB97M-V on a cluster": 1.7}, "spread_in_decades": 2.8}, {"celsius": 500, "log10_per_second": {"r²SCAN+rVV10": 4.2, "CCSD(T) on a cluster": 3.4, "HSE06-D3(BJ)": 3.9, "rev-vdW-DF2": 5.6, "RPBE": 4.2, "ωB97M-V on a cluster": 3.2}, "spread_in_decades": 2.4}]}]}, "states": {"about": "All of these are r²SCAN+rVV10's, unless a key names another method. An atom's number is its place in the cell, and a bonded neighbour is any atom within about 1.3 times the sum of the covalent radii, which at a saddle can be a mere contact. Energies count from the surface before the step, with any arriving gas far away. An imaginary wavenumber is from DFT's curvature along a direction that the optimiser's model gave, so its size is a lower limit. Stiff vibrations are the harmonic ones above 1300 cm⁻¹, of the atoms around the reacting bonds alone. Bader's charges are left out where their basins were doubtful, and on a slab with covalent bonds between like atoms, where their signs can mislead. Löwdin's are on another scale, and are too positive by the electrons that their orbitals miss, as their mean shows. A slab's gap and edges are those of the whole thin slab at its k-points, surface states and underside included, so they aren't the material's own. Those points omit Γ, so they can overstate even the slab's gap, and serve only to compare states. Where a molecule has no bound empty level, its LUMO is a state of its box. The dipole is the whole cell's, and is positive where its positive end is on top.", "in_order": [{"state": "the surface before the step", "is": "a minimum", "lengths_Å": {"Ge11–H159": 1.54}, "stiff_vibrations_per_cm": [2048, 2054], "bonded_neighbours_Å": {"Ge11": "H159 1.54, Ge23 2.45, Ge27 2.45, Ge12 2.50", "H159": "Ge11 1.54"}, "loewdin_charges_e": {"Ge11": 0.1, "H159": -0.02, "mean of all atoms": 0.03}, "gap_eV": {"r²SCAN+rVV10": 1.78, "HSE06-D3(BJ)": 2.17}, "band_edges_from_the_vacuum_eV": {"r²SCAN+rVV10": {"highest_filled": -5.12, "lowest_empty": -3.34}, "HSE06-D3(BJ)": {"highest_filled": -5.29, "lowest_empty": -3.12}}, "dipole_e_Å": 0.2}, {"state": "the arriving gas", "is": "a molecule of SnCl₂", "bonded_neighbours_Å": {"Sn161": "Cl162 2.37, Cl163 2.37"}, "loewdin_charges_e": {"Sn161": 0.79, "mean of all atoms": 0.04}, "homo_lumo_gap_eV": {"r²SCAN+rVV10": 3.53, "HSE06-D3(BJ)": 4.16}}, {"state": "the path's start", "is": "a minimum", "energy_eV": -0.77, "lengths_Å": {"Sn161–Ge11": 3.54, "Sn161–H159": 2.05, "Ge11–H159": 1.62}, "stiff_vibrations_per_cm": [1699, 2046], "bonded_neighbours_Å": {"Ge11": "H159 1.62, Ge23 2.44, Ge27 2.44, Ge12 2.48", "H159": "Ge11 1.62, Sn161 2.05", "Sn161": "H159 2.05, Cl163 2.42, Cl162 2.42"}, "loewdin_charges_e": {"Ge11": 0.17, "H159": -0.1, "Sn161": 0.71, "mean of all atoms": 0.03}, "gap_eV": {"r²SCAN+rVV10": 1.75, "HSE06-D3(BJ)": 2.13}, "dipole_e_Å": 0.32}, {"state": "the saddle", "is": "a saddle", "energy_eV": 0.68, "lengths_Å": {"Sn161–Ge11": 2.75, "Sn161–H159": 1.88, "Ge11–H159": 2.1}, "angles_deg": {"H159–Ge11–Sn161": 43, "Ge11–H159–Sn161": 87}, "imaginary_wavenumber_per_cm": 248, "stiff_vibrations_per_cm": [1370, 2054], "bonded_neighbours_Å": {"Ge11": "Ge23 2.43, Ge27 2.43, Ge12 2.57, Sn161 2.75", "H159": "Sn161 1.88", "Sn161": "H159 1.88, Cl162 2.39, Cl163 2.39, Ge11 2.75"}, "loewdin_charges_e": {"Ge11": 0.11, "H159": -0.12, "Sn161": 0.63, "mean of all atoms": 0.03}, "gap_eV": {"r²SCAN+rVV10": 1.06, "HSE06-D3(BJ)": 1.44}, "dipole_e_Å": -0.3}, {"state": "the path's end", "is": "a minimum", "energy_eV": -0.7, "lengths_Å": {"Sn161–Ge11": 2.6, "Sn161–H159": 1.71, "Ge11–H159": 3.93}, "stiff_vibrations_per_cm": [1889, 2069], "bonded_neighbours_Å": {"Ge11": "Ge27 2.45, Ge23 2.45, Ge12 2.51, Sn161 2.60", "H159": "Sn161 1.71", "Sn161": "H159 1.71, Cl163 2.36, Cl162 2.36, Ge11 2.60"}, "loewdin_charges_e": {"Ge11": -0.08, "H159": -0.08, "Sn161": 0.91, "mean of all atoms": 0.03}, "gap_eV": {"r²SCAN+rVV10": 1.78, "HSE06-D3(BJ)": 2.17}, "dipole_e_Å": -0.27}]}, "structures": {"about": "Positions in Å of the reacting groups and the atoms that hold them, with the vacuum along +z. The slab is periodic in its plane, so two bonded atoms may be printed a cell apart. The minima and saddles are r²SCAN+rVV10's.", "the path's start": "Ge11 8.86 8.00 15.21; Ge12 11.34 8.00 15.28; Ge23 8.11 5.96 14.09; Ge27 8.11 10.04 14.09; H159 8.48 8.01 16.78; Sn161 7.06 8.01 18.26; Cl162 5.98 9.83 17.10; Cl163 5.99 6.17 17.10", "the saddle": "Ge11 8.68 8.00 15.11; Ge12 11.24 8.00 15.35; Ge23 8.10 5.92 14.00; Ge27 8.10 10.08 13.99; H159 6.68 8.01 15.75; Sn161 7.32 7.99 17.51; Cl162 5.94 9.87 18.04; Cl163 5.93 6.11 18.01", "the path's end": "Ge11 8.77 8.00 15.26; Ge12 11.28 8.00 15.32; Ge23 8.11 5.96 14.06; Ge27 8.11 10.03 14.06; H159 6.76 8.12 18.64; Sn161 8.26 8.04 17.81; Cl162 9.49 9.87 18.65; Cl163 9.36 6.16 18.72"}, "run_times": ["relaxations with the learned potential PET-MAD and D3(BJ) (160 atoms): 31 s on 8 vCPUs (AMD EPYC).", "search for the step's paths with the learned potential PET-MAD and D3(BJ) (163 atoms): 2,062 s on 16 vCPUs (AMD EPYC).", "r²SCAN+rVV10 relaxation in our DFT code, with the learned potential PET-MAD choosing the steps, 5 runs (160 to 163 atoms): 102 to 408 s each on 16 vCPUs (AMD EPYC, Intel Xeon Platinum 8259CL).", "r²SCAN+rVV10 single point in our DFT code, with a search for lower electronic states, 8 runs (160 to 163 atoms): 243 to 1,103 s each on 16 vCPUs (AMD EPYC, AMD EPYC 9755, Intel Xeon, Intel Xeon 6975P-C, Intel Xeon Platinum 8488C).", "r²SCAN+rVV10 relaxation of a molecule in our DFT code, with the learned potential PET-MAD choosing the steps (3 atoms): 27 s on 8 vCPUs (AMD EPYC 9755).", "r²SCAN+rVV10 single point of a molecule in our DFT code, with a search for lower electronic states (3 atoms): 41 s on 8 vCPUs (Intel Xeon).", "r²SCAN+rVV10 search for saddles and their ends in our DFT code, with the learned potential PET-MAD choosing the steps (163 atoms): 5,639 s on 16 vCPUs (AMD EPYC).", "rev-vdW-DF2 single point in our DFT code, with a search for lower electronic states, 2 runs (160 to 163 atoms): 142 to 384 s each on 16 vCPUs (AMD EPYC, Intel Xeon Platinum 8488C).", "RPBE single point in our DFT code, with a search for lower electronic states, 2 runs (160 to 163 atoms): 141 to 407 s each on 16 vCPUs (AMD EPYC, AMD EPYC 9755).", "HSE06-D3(BJ) single point in our DFT code, with a search for lower electronic states (163 atoms): 41 s on one H100.", "ωB97M-V single point in our DFT code, with a search for lower electronic states (163 atoms): 130 s on one H100.", "rev-vdW-DF2 single point of a molecule in our DFT code, with a search for lower electronic states (3 atoms): 28 s on 8 vCPUs (Intel Xeon).", "RPBE single point of a molecule in our DFT code, with a search for lower electronic states (3 atoms): 9 s on 8 vCPUs (Intel Xeon).", "HSE06-D3(BJ) single point of a molecule in our DFT code, with a search for lower electronic states (3 atoms): 26 s on 8 vCPUs (Intel Xeon).", "HSE06-D3(BJ) single point in our DFT code, with a search for lower electronic states (160 atoms): 40 s on one H200.", "rev-vdW-DF2 single points on 3 structures in our DFT code, with a search for lower electronic states (163 atoms): 609 s on 16 vCPUs (AMD EPYC).", "RPBE single points on 3 structures in our DFT code, with a search for lower electronic states (163 atoms): 667 s on 16 vCPUs (AMD EPYC).", "a run of our DFT code that needed more memory (163 atoms): 1,304 s on 16 vCPUs (Intel Xeon).", "HSE06-D3(BJ) single points on 3 structures in our DFT code, with a search for lower electronic states (163 atoms): 124 s on one H100.", "r²SCAN+rVV10 force constants by finite differences in our DFT code, 4 runs (160 to 163 atoms): 910 to 4,478 s each on 16 vCPUs (AMD EPYC, Intel Xeon).", "r²SCAN+rVV10 force constants by finite differences in our DFT code (3 atoms): 81 s on 8 vCPUs (Intel Xeon).", "single points of a molecule or a capped cluster in HSE06-D3(BJ), ωB97M-V, r²SCAN+rVV10, in a triple-zeta basis, in our DFT code, 5 runs (3 to 17 atoms): 7 to 36 s each on 8 vCPUs (AMD EPYC, AMD EPYC 9755, Intel Xeon).", "CCSD(T) of a molecule or a capped cluster in a triple-zeta basis, with MP2 in a quadruple-zeta one, in our DFT code (14 atoms): 45 s on 16 vCPUs (AMD EPYC).", "CCSD(T) of a molecule or a capped cluster in a triple-zeta basis, with MP2 in a quadruple-zeta one, in our DFT code (3 atoms): 12 s on 8 vCPUs (Intel Xeon).", "CCSD(T) of a molecule or a capped cluster in a triple-zeta basis, with MP2 in a quadruple-zeta one, in our DFT code, 3 runs (17 atoms): 60 to 85 s each on 32 vCPUs (AMD EPYC)."]}